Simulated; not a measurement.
{"conductor": "Al3Sc (L12)", "grain_boundary": "asymmetric 38.8° boundary (-8 -11 10)/(16 -5 -2) (Σ95)", "series": ["Asymmetric high-angle grain boundaries in Al3Sc (L12)", "The asymmetric 38.8° boundary (-8 -11 10)/(16 -5 -2) (Σ95) in cubic conductors"], "method_of_the_energies": "Plane-wave PAW DFT in our DFT code, at 0 K, without vibrations or spin–orbit coupling. The periodic cell has 540 atoms, and two boundaries about 17 Å apart, which an inversion makes alike. r²SCAN relaxed its atoms (to 0.015 eV/Å, on a coarser mesh, and without the program's test for saddles) and its third vector. The energies are single points on a mesh of 8 k-points in the whole zone, in a single layer along the normal, with a Gaussian smearing of 0.15 eV extrapolated to none, and with the search for lower electronic states on. Those in PBEsol and RPBE are on r²SCAN's structures, scaled evenly to each method's own bulk volume. The plane waves fade out smoothly around 450 eV in r²SCAN, 450 eV in PBEsol and 450 eV in RPBE. The boundary's energy is the excess over the perfect crystal, on the same k-points in the plane, so that much of their error cancels.", "method_of_the_resistance": "Landauer transmission at zero bias between two semi-infinite perfect crystals, from plane-wave PAW DFT in our DFT code, in r²SCAN, PBEsol and LAK (the meta-GGA of Lebeda, Aschebrock and Kümmel), all on one structure. The junction's potential comes from a slab of 768 atoms, with about 15 Å or more of each crystal, k-points that span 38 Å or more, a Gaussian smearing of 0.1 eV and no search for lower electronic states. Each crystal's potential comes from a bulk run of its own. The plane waves fade out smoothly around 330 eV in r²SCAN, 300 eV in PBEsol and 570 eV in LAK. The conductance per area, G, is averaged over the electrons' energies at 300 K, with the atoms at rest, and is summed over 20 inequivalent k-points in r²SCAN, on a fixed mesh of 6×6. With G₁ and G₂ the perfect crystals' ballistic conductances, the specific resistance is 1/G − (1/G₁ + 1/G₂)/2, a formula that takes the arriving electrons' directions to be randomised. 1 fΩ m² is 10⁻¹⁵ Ω m². The junction is one boundary of the periodic cell, cut midway to the next on each side, and not relaxed again. The program's second, refined self-consistent run was left out.", "structure_found_by": "Learned potentials only proposed the structures. 4 independent searches, and one more from their best, made 5,461 trials on the learned NEP89 and PET-MAD-XS, many with annealing, that varied the grains' slide and the boundary's number of atoms, and exchanged unlike atoms, at the crystal's own composition. The learned PET-MAD ranked the best, and another learned potential annealed the lowest again. r²SCAN relaxed 23 candidates, and this is the lowest that ended soundly, as the relaxation's mesh ranked them. No larger repeat was tried, and the search kept the boundary to a layer about 10 Å thick.", "tests": "These tests began from our usual meshes, which have a single layer of k-points along the normal. We tested one randomly drawn high-angle boundary in each of nine conductors, in r²SCAN. Grains about 1.7 times as thick changed the energy by at most 3%. Outside MoSi2, they changed the resistance by 4% in Cu and by under 2% in the rest. In six, 18 Å of each crystal in place of 11, and a finer sum over k-points, each changed the resistance by under 1%. MoSi2's changed by 7% with a longer slab and by 2% with a finer sum. Searches twice as long, from other seeds, changed the energy by at most 1.9% for eight boundaries in elemental metals and eight in compounds, but two of their resistances by 5 and 9%. For one boundary each in CoAl, RhAl, IrAl, NiSi and NiSi2, 22 Å of each crystal in place of 15 changed the resistance by at most 0.4%, though a crystal's potential had strayed by up to 0.5 eV. On 15 ordered grain boundaries in 11 conductors, 25 Å of each crystal in the slab changed the resistance by at most 0.5%. As a second code, SIESTA with TBtrans repeated 21 of our smaller general boundaries and faults in PBEsol, on the same structures and by the same formula. Of those, 9 had guests, and all were drawn at random. Our DFT code's whole resistance differed from SIESTA's by a median 0.9%, and by at most 19%.", "lab_check": "We found no usable measurement of the resistance of a boundary or fault in such a compound. On elemental metals' clean boundaries this method missed its lab check, as in earlier studies, since real polycrystals resisted up to several times as much. These energies haven't been compared with measurements.", "geometry": {"chosen": "At random, from the boundaries with unlike planes on the two sides that fit a small periodic cell, are turned by over 15° and lie over 10° from a symmetric one, leaving out those near Σ3 to Σ11. It stands for a general boundary, but isn't a draw from a real film's.", "lower grain": {"plane": "(-8 -11 10)", "along_x": "[-1 -2 -3]"}, "upper grain": {"plane": "(16 -5 -2)", "along_x": "[-1 -2 -3]"}, "disorientation_deg": 38.8, "that_smallest_equivalent_rotation's_axis_from_the_boundary's_normal_deg": 90, "sigma": 95, "largest_strain_of_either_grain_in_the_plane_percent": 0.0, "r²SCAN_lattice_constants_A": [4.087, 4.087, 4.087]}, "energy_J_m2": {"r²SCAN": 1.17, "PBEsol": 1.15, "RPBE": 0.98}, "resistance": {"r²SCAN": {"specific_resistance_fOhm_m2": 1.92, "conductance_per_fOhm_m2": 0.2707, "perfect_crystal's_ballistic_conductance_per_fOhm_m2": {"lower grain": 0.549, "upper grain": 0.578}, "percent_of_channels_reflected": {"lower grain": 50.7, "upper grain": 53.2}, "percent_that_must_reflect_for_want_of_a_channel_at_the_same_wavevector_of_this_cell": {"lower grain": 2.0, "upper grain": 7.0}, "change_in_the_resistance_on_every_other_k_point_percent": -0.9}, "PBEsol": {"specific_resistance_fOhm_m2": 1.9, "conductance_per_fOhm_m2": 0.2728, "perfect_crystal's_ballistic_conductance_per_fOhm_m2": {"lower grain": 0.551, "upper grain": 0.581}, "percent_of_channels_reflected": {"lower grain": 50.5, "upper grain": 53.0}, "percent_that_must_reflect_for_want_of_a_channel_at_the_same_wavevector_of_this_cell": {"lower grain": 2.0, "upper grain": 7.0}, "change_in_the_resistance_on_every_other_k_point_percent": -0.6}, "LAK": {"specific_resistance_fOhm_m2": 1.95, "conductance_per_fOhm_m2": 0.2687, "perfect_crystal's_ballistic_conductance_per_fOhm_m2": {"lower grain": 0.55, "upper grain": 0.577}, "percent_of_channels_reflected": {"lower grain": 51.1, "upper grain": 53.4}, "percent_that_must_reflect_for_want_of_a_channel_at_the_same_wavevector_of_this_cell": {"lower grain": 2.0, "upper grain": 6.0}, "change_in_the_resistance_on_every_other_k_point_percent": -0.8}}, "its_range_across_methods_as_percent_of_their_mean": 2.6, "resistivity_that_one_such_boundary_across_a_line_every_10_nm_would_add_uOhm_cm": {"r²SCAN": 19.2, "PBEsol": 19.0, "LAK": 19.5}, "resistance_over_that_of_a_wall_that_scatters_every_electron_at_random": {"r²SCAN": 1.1, "PBEsol": 1.1, "LAK": 1.1}, "copper_by_the_same_methods": {"of": "the same boundary", "specific_resistance_fOhm_m2": {"r²SCAN": 0.206, "PBEsol": 0.206, "LAK": 0.211}, "this_one's_over_that": {"r²SCAN": 9.3, "PBEsol": 9.2, "LAK": 9.2}}, "another_form_of_this_boundary": {"about": "In r²SCAN, the highest form on which one of the searches ended, as the relaxation's mesh ranked them.", "energy_J_m2": 1.22, "specific_resistance_fOhm_m2": 1.89}, "the_boundary": {"about": "In r²SCAN, against the perfect crystal with as many atoms. An atom is disturbed if its dozen or so nearest neighbours lie, as a root mean square, over 0.29 Å from their places on either side, where one of the wrong element counts as missing.", "repeat's_area_A2": 281.9, "excess_volume_A3_per_A2": 0.47, "disturbed_atoms_per_nm2": 30.5, "thickness_of_their_layer_A": 6.0, "change_in_pairs_within_3.49_A_per_nm2": {"Al–Al": -10.6, "Al–Sc": -9.9, "Sc–Sc": 1.1}, "shortest_distances_A": {"Al–Al": {"here": 2.55, "in_the_bulk": 2.89}, "Al–Sc": {"here": 2.68, "in_the_bulk": 2.89}, "Sc–Sc": {"here": 3.08, "in_the_bulk": 4.09}}, "roomiest_hole's_distance_to_its_atoms_A": {"here": 2.4, "in_the_bulk": 2.04}}, "structure": {"repeat_in_the_plane_A": [[15.2907, 0.0, 0.0], [-3.2766, 18.4383, 0.0]], "lower_crystal": {"fills_the_heights_below_A": -0.06, "vectors_A": [[-15.2907, 0.0, 0.0], [3.2766, -18.4383, 0.0], [5.461, 1.8762, 0.2421]], "atoms_A": [["Sc", 2.184, -1.876, -0.242], ["Al", -0.546, -2.814, -0.363], ["Al", 0.0, 0.0, 0.0], ["Al", 0.546, -1.262, -2.542]]}, "atoms_between_A": [["Al", 0.0, 0.0, 0.0], ["Sc", 7.645, 0.0, 0.0], ["Al", 10.382, 0.94, 0.084], ["Al", 2.719, 0.935, 0.15], ["Sc", 13.115, 1.874, 0.201], ["Al", 5.459, 1.874, 0.265], ["Al", 8.191, 2.812, 0.351], ["Al", 0.542, 2.81, 0.354], ["Al", 10.93, 3.749, 0.446], ["Sc", 3.268, 3.749, 0.478], ["Al", 13.657, 4.686, 0.571], ["Al", 6.006, 4.677, 0.606], ["Sc", 8.738, 5.621, 0.684], ["Al", 1.084, 5.626, 0.713], ["Al", 11.471, 6.558, 0.813], ["Al", 3.811, 6.569, 0.849], ["Sc", -1.094, 7.506, 0.952], ["Al", 6.552, 7.498, 0.956], ["Al", 9.284, 8.434, 1.067], ["Al", 1.636, 8.448, 1.097], ["Al", 12.015, 9.383, 1.202], ["Sc", 4.368, 9.387, 1.211], ["Al", 7.101, 10.313, 1.324], ["Al", -0.549, 10.329, 1.35], ["Sc", 9.834, 11.249, 1.444], ["Al", 2.181, 11.267, 1.484], ["Al", 4.91, 12.198, 1.592], ["Al", 12.558, 12.203, 1.604], ["Al", 7.652, 13.123, 1.68], ["Sc", -0.006, 13.143, 1.733], ["Al", 10.392, 14.068, 1.835], ["Al", 2.726, 14.072, 1.853], ["Sc", 5.46, 15.013, 1.927], ["Al", -2.183, 15.014, 2.003], ["Al", 8.207, 15.948, 2.032], ["Al", 0.529, 15.945, 2.118], ["Sc", 10.932, 16.89, 2.201], ["Al", 3.268, 16.889, 2.21], ["Al", 5.995, 17.827, 2.273], ["Al", -1.643, 17.821, 2.362], ["Al", 12.032, 0.334, 2.388], ["Sc", 4.369, 0.314, 2.468], ["Al", 7.096, 1.267, 2.559], ["Al", 14.752, 1.262, 2.561], ["Sc", 9.834, 2.19, 2.638], ["Al", 2.18, 2.188, 2.685], ["Al", 12.566, 3.138, 2.744], ["Al", 4.924, 3.126, 2.787], ["Al", 7.643, 4.069, 2.892], ["Sc", -0.007, 4.073, 2.899], ["Al", 10.376, 5.01, 2.968], ["Al", 2.724, 5.007, 3.007], ["Al", 13.112, 5.954, 3.113], ["Sc", 5.451, 5.948, 3.137], ["Al", 8.185, 6.878, 3.226], ["Al", 0.543, 6.895, 3.252], ["Sc", 10.93, 7.827, 3.355], ["Al", 3.281, 7.848, 3.394], ["Al", 13.657, 8.77, 3.501], ["Al", 5.999, 8.756, 3.503], ["Al", 8.746, 9.687, 3.607], ["Sc", 1.085, 9.717, 3.66], ["Al", 11.461, 10.646, 3.764], ["Al", 3.817, 10.646, 3.772], ["Sc", 6.558, 11.551, 3.862], ["Al", -1.09, 11.603, 3.917], ["Al", 9.3, 12.501, 4.008], ["Al", 1.622, 12.528, 4.048], ["Al", 4.379, 13.464, 4.147], ["Al", 7.135, 14.358, 4.159], ["Sc", 12.003, 13.458, 4.191], ["Al", -0.574, 14.414, 4.344], ["Al", 9.839, 15.318, 4.359], ["Sc", 2.186, 15.314, 4.397], ["Al", 4.886, 16.289, 4.476], ["Sc", 7.633, 17.233, 4.486], ["Al", -2.758, 16.261, 4.658], ["Al", -0.037, 17.174, 4.683], ["Al", 10.389, 18.185, 4.763], ["Al", 2.767, 18.145, 4.809], ["Al", 8.713, 0.649, 4.865], ["Al", 11.517, 1.606, 4.925], ["Sc", 1.105, 0.643, 4.925], ["Al", 3.857, 1.533, 5.004], ["Al", 14.173, 2.518, 5.132], ["Al", 9.297, 3.431, 5.149], ["Sc", 6.547, 2.541, 5.159], ["Al", 1.614, 3.454, 5.182], ["Sc", 12.001, 4.428, 5.262], ["Al", 4.379, 4.392, 5.294], ["Al", 7.055, 5.339, 5.428], ["Al", -0.567, 5.324, 5.452], ["Al", 9.829, 6.286, 5.462], ["Sc", 2.176, 6.271, 5.523], ["Al", 12.568, 7.214, 5.682], ["Al", 4.912, 7.211, 5.686], ["Sc", 7.65, 8.109, 5.775], ["Al", 0.015, 8.156, 5.825], ["Al", 10.391, 9.07, 5.932], ["Al", 2.733, 9.116, 5.977], ["Sc", 13.123, 10.003, 6.03], ["Al", 5.444, 9.987, 6.071], ["Al", 8.274, 10.901, 6.125], ["Al", 0.55, 10.978, 6.228], ["Sc", 3.253, 11.931, 6.336], ["Al", 10.939, 11.885, 6.359], ["Al", 6.025, 12.776, 6.361], ["Al", 6.489, 15.544, 6.479], ["Al", -1.704, 12.855, 6.541], ["Sc", 8.739, 13.753, 6.589], ["Al", 1.072, 13.826, 6.654], ["Al", 9.261, 16.624, 6.682], ["Al", 3.821, 14.701, 6.817], ["Al", 1.636, 16.665, 6.85], ["Al", 11.409, 14.695, 6.936], ["Al", 10.357, 0.274, 6.989], ["Sc", -1.134, 15.648, 7.116], ["Al", 11.927, 17.459, 7.199], ["Sc", 4.506, 17.464, 7.258], ["Al", 2.907, 0.001, 7.279], ["Sc", 3.285, 2.826, 7.365], ["Al", 8.217, 1.909, 7.4], ["Al", 0.463, 2.035, 7.429], ["Al", 10.995, 2.906, 7.453], ["Sc", 13.106, 0.933, 7.508], ["Sc", 8.78, 4.758, 7.546], ["Al", 13.622, 3.807, 7.681], ["Al", 1.053, 4.752, 7.707], ["Al", 3.791, 5.613, 7.707], ["Al", 11.435, 5.739, 7.821], ["Al", 5.55, 0.914, 7.849], ["Sc", -1.072, 6.629, 7.995], ["Al", 6.088, 3.772, 7.997], ["Al", 1.7, 7.53, 8.025], ["Al", 6.643, 6.577, 8.1], ["Al", 9.332, 7.488, 8.107], ["Al", 12.025, 8.467, 8.241], ["Sc", 4.364, 8.408, 8.311], ["Al", 7.073, 9.341, 8.365], ["Al", -0.444, 9.407, 8.426], ["Al", 7.565, 11.863, 8.533], ["Sc", 9.852, 10.29, 8.548], ["Al", 12.689, 11.056, 8.575], ["Al", 4.966, 11.274, 8.584], ["Al", 7.291, 16.73, 8.632], ["Al", 2.181, 10.406, 8.711], ["Sc", -0.049, 12.227, 8.738], ["Sc", 6.09, 14.088, 8.828], ["Al", 2.545, 13.378, 9.05], ["Al", 2.543, 16.207, 9.192], ["Sc", 10.069, 16.197, 9.233], ["Al", 9.278, 13.452, 9.55], ["Al", 9.419, 3.019, 9.561], ["Sc", 1.154, 0.239, 9.565], ["Al", 1.674, 3.075, 9.618], ["Al", 8.928, 0.367, 9.665], ["Al", 12.794, 5.174, 9.956], ["Al", -2.535, 15.899, 9.978], ["Al", 4.926, 5.577, 9.99], ["Al", 12.105, 2.542, 10.032], ["Al", 5.024, 16.165, 10.142], ["Sc", 4.464, 2.63, 10.205], ["Sc", 12.122, 13.142, 10.276], ["Al", 0.57, 7.73, 10.333], ["Al", 0.646, 18.213, 10.345], ["Al", 8.144, 7.966, 10.402], ["Al", 8.392, 18.334, 10.482], ["Al", 0.109, 5.04, 10.523], ["Sc", 7.682, 5.056, 10.571], ["Al", 4.494, 12.902, 10.689], ["Sc", 0.194, 15.342, 10.69], ["Sc", 10.983, 7.36, 10.796], ["Al", 3.911, 10.128, 10.801], ["Al", 11.51, 10.274, 10.852], ["Al", 14.765, 2.231, 10.892], ["Al", 7.761, 15.429, 10.93], ["Al", 3.256, 7.429, 10.998], ["Al", 7.176, 2.245, 11.014], ["Al", 7.177, 12.614, 11.215], ["Al", 11.054, 17.844, 11.326], ["Sc", 3.328, 17.917, 11.361], ["Sc", -0.983, 9.881, 11.43], ["Al", -0.574, 12.706, 11.437], ["Al", 10.471, 4.576, 11.465], ["Al", 2.794, 4.679, 11.484], ["Al", 6.597, 9.828, 11.537], ["Al", 2.858, 15.022, 11.688], ["Al", 10.507, 15.008, 11.726], ["Al", 2.29, 1.717, 11.858], ["Al", 13.725, 6.967, 11.881], ["Al", 6.063, 7.075, 11.928], ["Sc", 9.942, 1.78, 11.953], ["Al", 9.861, 12.188, 11.97], ["Sc", 2.172, 12.19, 11.999], ["Al", -1.498, 17.389, 12.131], ["Al", 6.124, 17.463, 12.242], ["Al", 9.346, 9.448, 12.315], ["Al", 5.554, 4.186, 12.346], ["Al", 1.713, 9.384, 12.396], ["Sc", 13.184, 4.13, 12.422], ["Al", -2.086, 14.652, 12.535], ["Sc", 5.564, 14.641, 12.611], ["Al", 4.981, 1.367, 12.686], ["Al", 12.662, 1.352, 12.716], ["Al", 8.844, 6.595, 12.728], ["Sc", 1.154, 6.589, 12.856], ["Al", 12.604, 11.801, 12.885], ["Al", 1.164, 16.984, 12.999], ["Al", 4.967, 11.759, 13.011], ["Sc", 8.864, 16.989, 13.066], ["Al", 0.633, 3.756, 13.145], ["Al", 8.268, 3.778, 13.166], ["Al", 12.093, 8.95, 13.171], ["Sc", 4.426, 8.96, 13.343], ["Al", 0.643, 14.216, 13.386], ["Al", 8.285, 14.177, 13.427], ["Sc", 0.092, 0.951, 13.529], ["Al", 7.718, 0.965, 13.559], ["Al", 11.534, 6.181, 13.593], ["Al", 3.903, 6.167, 13.644], ["Al", 0.066, 11.36, 13.752], ["Sc", 7.725, 11.38, 13.79], ["Al", 11.582, 16.578, 13.89], ["Al", 3.889, 16.587, 13.905], ["Sc", 3.356, 3.343, 14.023], ["Al", 10.994, 3.355, 14.042], ["Al", -0.493, 8.577, 14.084], ["Al", 7.177, 8.571, 14.108], ["Al", 3.343, 13.765, 14.259], ["Sc", 11.005, 13.768, 14.261], ["Al", 2.817, 0.514, 14.381], ["Al", 10.482, 0.521, 14.434], ["Al", -1.018, 5.75, 14.488], ["Sc", 6.645, 5.753, 14.493], ["Al", 10.451, 10.95, 14.577], ["Al", 2.783, 10.955, 14.609], ["Sc", -1.004, 16.158, 14.768], ["Al", 6.651, 16.166, 14.78], ["Al", 6.087, 2.931, 14.877], ["Al", 13.744, 2.909, 14.902], ["Sc", 9.906, 8.144, 14.954], ["Al", 2.246, 8.148, 14.978], ["Al", -1.56, 13.351, 15.099], ["Al", 6.093, 13.351, 15.128], ["Sc", 5.535, 0.114, 15.235], ["Al", 13.207, 0.102, 15.259], ["Al", 9.364, 5.335, 15.329], ["Al", 1.715, 5.319, 15.361], ["Sc", 13.16, 10.534, 15.432], ["Al", 5.544, 10.524, 15.486], ["Al", 1.721, 15.746, 15.585], ["Al", 9.384, 15.735, 15.621], ["Al", 1.167, 2.506, 15.719], ["Sc", 8.821, 2.515, 15.723], ["Al", 12.627, 7.726, 15.794], ["Al", 4.996, 7.708, 15.839], ["Sc", 1.162, 12.932, 15.961], ["Al", 8.83, 12.928, 15.969], ["Al", 4.998, 18.135, 16.095], ["Al", -2.644, 18.125, 16.097], ["Sc", 12.085, 4.919, 16.174], ["Al", 4.447, 4.905, 16.2], ["Al", 0.604, 10.115, 16.302], ["Al", 8.271, 10.109, 16.308], ["Sc", 4.451, 15.32, 16.46], ["Al", 12.103, 15.314, 16.472], ["Al", 3.905, 2.087, 16.573], ["Al", 11.555, 2.089, 16.578], ["Sc", 0.061, 7.306, 16.651], ["Al", 7.721, 7.306, 16.669], ["Al", 11.546, 12.506, 16.81], ["Al", 3.901, 12.506, 16.81]], "upper_crystal": {"fills_the_heights_above_A": 16.871, "vectors_A": [[15.2907, 0.0, 0.0], [-3.2766, 18.4383, 0.0], [-4.3688, -8.0223, 0.2421]], "atoms_A": [["Sc", -2.107, 10.533, 15.479], ["Al", -4.837, 10.953, 14.632], ["Al", -4.291, 9.692, 17.174], ["Al", -3.745, 12.506, 16.81]]}}, "run_times": ["r²SCAN relaxation of the bulk, in our DFT code (4 atoms): 6 s on 16 vCPUs (AMD EPYC).", "search for the boundary's low forms, on the learned potentials NEP89, PET-MAD-XS and PET-MAD, 5 runs: 12,463 to 12,847 s each on 32 vCPUs (AMD EPYC, Intel Xeon).", "anneals by molecular dynamics, and relaxations with a learned potential, and not DFT, 3 runs (516 to 548 atoms): 826 to 906 s each on one shared H100.", "r²SCAN relaxation of a form of the boundary, in our DFT code, 23 runs (516 to 548 atoms): 16 to 29 s each on one H100.", "r²SCAN single points of the grains' perfect crystals, in our DFT code, 2 runs (4 atoms): 8 to 12 s each on one H100.", "r²SCAN single point of the bicrystal, in our DFT code, 2 runs (540 atoms): 88 to 93 s each on one H100.", "PBEsol relaxation of the bulk, in our DFT code (4 atoms): 6 s on 16 vCPUs (AMD EPYC).", "PBEsol single point of the bicrystal, in our DFT code (540 atoms): 45 s on one H100.", "PBEsol single points of the grains' perfect crystals, in our DFT code (4 atoms): 14 s on one H100.", "RPBE relaxation of the bulk, in our DFT code (4 atoms): 6 s on 16 vCPUs (AMD EPYC).", "RPBE single point of the bicrystal, in our DFT code (540 atoms): 48 s on one H100.", "RPBE single points of the grains' perfect crystals, in our DFT code (4 atoms): 15 s on one H100.", "r²SCAN transmission in our DFT code, 2 runs (768 atoms): 589 to 616 s each on one H100.", "PBEsol transmission in our DFT code (768 atoms): 557 s on one H100.", "LAK transmission in our DFT code (768 atoms): 1,858 s on one H100."]}